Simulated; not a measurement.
{"formula": "KTlIrF6", "space_group": "P-31c", "property": "orbital make-up of the electronic states", "method": {"name": "r²SCAN, with Löwdin's projections of the states", "program": "our DFT code", "known_error": "In our tests on 61 crystals, our DFT code and VASP agreed within 0.05 eV on a centre and 1 point on a share nine times in ten, but another choice of orbitals often changes a share by 10 to 60% of itself, and typically moves a centre by 0.1 eV, or by 0.3 for an early metal's d and 0.7 for a metal's p."}, "notes": ["Our DFT code projects the states on free atoms' orbitals, made orthogonal by Löwdin's method, and our own script averages over energy, so counts and shares are approximate.", "A shell's centre is the mean energy of the middle 80% of its filled states, over all its element's atoms, and its marks are the means around their 10% and 90% points. Its count includes its share of the bonds, so a formally empty shell has one too.", "What a shell has below the lowest energy that is counted, as in the 2s bands of N, O and F, is left out, so its count can be short.", "Energies are from the valence-band top, and states are counted down to −12 eV, or −17 for K 3p and Tl 6s. A shell may have gaps between its marks, so its centre is a mean and needn't be a level. Weight in a distant band can pull a mark far out, and the centre too.", "The shares of the highest filled and the lowest empty state are means over any states that are degenerate with them. Those within 0.3 eV can differ, since a flatter band nearby can outweigh that state.", "The rest of the states lies in shells that aren't named, such as most elements' outer s, or in no orbital, as between the atoms. Most metals' empty p shells aren't projected on, so their neighbours' counts and shares take in part of that weight.", "These states are calculated without spin–orbit coupling, which would split Ir 5d and Tl 6p.", "The remaining notes are on the crystal's structure and ground state.", "With spin–orbit coupling a gap in r²SCAN is usually too narrow, so it needn't be nearer the real one than the gap without.", "The magnetic orders were compared without spin–orbit coupling, which is strong on Ir, and can change which is lowest.", "r²SCAN can choose the wrong magnetic order, or give one to a crystal that really has none."], "caution": "The crystal's structure or ground state is in some doubt; see the notes after the results.", "values": {"filled_shells": {"K 3p": {"electrons_per_atom": 6.0, "centre_eV": -12.26, "lower_mark_eV": -12.3, "upper_mark_eV": -12.2}, "Tl 6s": {"electrons_per_atom": 1.9, "centre_eV": -3.13, "lower_mark_eV": -6.2, "upper_mark_eV": -2.0}, "Tl 6p": {"electrons_per_atom": 0.3, "centre_eV": -4.64, "lower_mark_eV": -6.9, "upper_mark_eV": -1.3}, "Ir 5d": {"electrons_per_atom": 6.4, "centre_eV": -3.24, "lower_mark_eV": -7.1, "upper_mark_eV": -0.1}, "F 2p": {"electrons_per_atom": 5.6, "centre_eV": -4.55, "lower_mark_eV": -6.6, "upper_mark_eV": -2.7}}, "shares_within_0.3_eV_of_the_valence_band_top_percent": {"Ir 5d": 66, "F 2p": 31, "Tl 6s": 1, "Tl 6p": 1, "the rest": 1}, "shares_within_0.3_eV_of_the_conduction_band_bottom_percent": {"Ir 5d": 71, "F 2p": 26, "Tl 6p": 1, "the rest": 1}, "shares_of_the_highest_filled_state_percent": {"Ir 5d": 62, "F 2p": 34, "Tl 6s": 3, "the rest": 1}, "shares_of_the_lowest_empty_state_percent": {"Ir 5d": 72, "F 2p": 25, "Tl 6p": 1, "the rest": 1}}, "structure": {"cell": {"a": 6.486, "c": 9.062}, "sites": [["K", "2c", "1/3", "2/3", 0.25], ["Tl", "2b", 0, 0, 0], ["Ir", "2d", "2/3", "1/3", 0.25], ["F", "12i", 0.0819, 0.4162, 0.6319]], "relaxed_in": "r²SCAN", "starting_structure": "a calculated one from the Alexandria database"}, "ground_state": {"method": "r²SCAN", "program": "our DFT code", "energy_above_hull_meV_per_atom": 44, "magnetic_order": "antiferromagnetic", "kind_of_order_is_decided_in_this_method": false}, "notes_on_the_results": {"notes": ["The highest energy at which K 3p holds most of the states is −12.22 eV, and the next band begins 1.95 eV above that.", "The remaining notes are on the crystal's structure and ground state.", "The magnetic order is undecided, since the lowest states are too close to rank with confidence.", "The gap depends on the order: in r²SCAN and on the same k-points, another state, with a net moment of 1.0 μB per formula unit, has a gap that is 0.09 eV narrower.", "A distortion to a lower symmetry strains the crystal by up to 0.7% and shifts atoms by up to 0.07 Å, which is averaged out in the structure that is given.", "Without a U, the gap in r²SCAN of a compound with moments on an open d shell can be several times too narrow."]}, "run_times": {"this_property": ["Our DFT code, r²SCAN single point with density of states (36 atoms, 45 k-points, 360-point k-mesh for the density of states, spin-polarised): 21 min on 16 vCPUs (Intel Xeon)."]}}